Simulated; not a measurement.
{"property": "core-level binding energies and their shifts (XPS)", "surface": "hydroxylated monoclinic HfO₂(-111), with 2.3 terminal OH and 2.3 bridging OH per nm²", "species": "What this step leaves on the surface.", "step": "First ligand exchange, on hydroxylated monoclinic HfO₂(-111), with 2.3 terminal OH and 2.3 bridging OH per nm²: RuCp₂ binds at O–H and loses Cp as CpH", "equation": "O–H* + RuCp₂ → O–Ru(C₅H₅)* + CpH", "notation": "A star marks what is bound to the surface. Cp is cyclopentadienyl.", "molecules": ["RuCp₂, bis(cyclopentadienyl)ruthenium", "CpH, cyclopentadiene"], "structure_from": "r²SCAN+rVV10 in our DFT code relaxed it, after a search with a learned potential. In that functional the step's energy is +0.76 eV, where a negative one is downhill. That doesn't show that the step occurs, and the product may have lower forms.", "series": ["Core levels after a step on several surfaces: RuCp₂ binds at X–H and loses Cp as CpH, changing the surface", "Core levels after a step on hydroxylated monoclinic HfO₂(-111), with 2.3 terminal OH and 2.3 bridging OH per nm²: M(C₅H₅)₂ binds at O–H and loses Cp as CpH, changing the central atom M", "Core levels after a step on hydroxylated monoclinic HfO₂(-111), with 2.3 terminal OH and 2.3 bridging OH per nm²: RuL₂ binds at O–H and loses L as HL, changing the ligand L"], "slab": "The slab was cut from the bulk crystal, with 3 trilayers, of which the lowest is held. Water was split on it, at places that were sought with the learned potential PET-MAD and ranked in r²SCAN+rVV10. Its back has the same ending, which is held too. Here its cell has 78 O, 36 Hf, 16 H, Ru and 5 C in all, on 1.31 nm², which makes 0.76 of the added species per nm². A terminal OH can lean over to bridge two Hf at almost no change of energy, so an adsorbate can move it. On the like face of ZrO₂ every OH is bridging.", "definition": "A binding energy is the energy that takes one electron out of that atom's core shell, with the other electrons relaxed and the nuclei held, as in the main line of an X-ray photoelectron spectrum (XPS). It counts from the clean face's vacuum level, with the substrate's own lines held where they are on the clean face, as spectra are aligned in practice. A measured spectrum counts from the sample's Fermi level, and so lies several eV lower, so it's the distances between the lines here, the substrate's included, that compare with one. A shift is this line less the other, so that a positive one is a higher binding energy. Its initial-state part is the change in the depth of the shell's Kohn–Sham level without a hole, and its final-state part is the rest, which is negative where the hole is better screened. Satellites, multiplets and vibrations are left out.", "method": "Plane-wave PAW DFT in VASP 6.6.1, in r²SCAN, HSE06 and PBEsol, all on that one structure, with a cutoff of 450 eV, real-space projectors, Gaussian smearing of 0.05 eV, the Γ point, and the Coulomb kernel cut off across the vacuum. The PAW files are O, Hf_sv_GW, H, Ru and C. Each energy is the difference of two self-consistent total energies, with and without the hole (ΔSCF). The hole is spherical and has no spin, and the rest of the core is frozen. The runs have no spin. The electron leaves the slab. Our own classical correction turns the thin slab, with a hole in every cell, into a thick solid with one hole. It treats the hole as a charge in a layered dielectric (after Komsa and Pasquarello, Phys. Rev. Lett. 110, 095505, 2013), whose permittivity is the slab's own answer to a field in r²SCAN. With a hole the bands' fillings are held, with few or no empty bands, so VASP's warnings of too few bands and of their order are expected. The energy is minimised until a step gains under 3 meV, or for at most 16 steps (twice, if those still gain over 30), in PBEsol from the ground state's orbitals, and then in each other functional from the last one's. That aims at the state which grows out of the ground state, though where the hole pulls an empty level down, electrons can drift into it. Charges are Bader's, from critic2, and count the hole's own. They're only a rough guide to a shift, since a hole makes its atom's basin swell, and the border between two atoms of one element moves easily. So a species' gain of Bader electrons overstates what the hole draws from the slab, most of all where its atom is bonded to the surface. A bond here is a distance within about 0.4 Å of the sum of two covalent radii.", "scale": "The calculation gives only differences, so each functional is made to match one measured line of each element, which no shift depends on: Ru 3d5/2 at 280 eV from the Fermi level in ruthenium (as given by the X-Ray Data Booklet), with HSE06 made to match r²SCAN on RuCp2 gas instead; C 1s at 290.84 eV in CH4 gas (as given by Wang and Chong, 2025); Hf 4f7/2 at 14.2 eV from the Fermi level in hafnium (as given by the X-Ray Data Booklet), with HSE06 made to match r²SCAN on HfCl4 gas instead; O 1s at 539.9 eV in H2O gas (as given by Ozaki et al., 2016). ", "known_errors": "Our lab check was on OH, water and small molecules on oxides, half of them on TiO₂. r²SCAN missed 14 measured shifts between two lines of one element in one sample by 0.30 eV on average, or 11% of their mean size (HSE06 by 0.31 eV and PBEsol by 0.29 eV), and by 1.1 at most, and had the right sign in 14 of the 14 of 0.2 eV or more. It missed 4 distances between lines of unlike elements by 0.34 eV on average, or 0.16% (HSE06 by 0.26 eV and PBEsol by 0.53 eV), and by 0.5 at most. That met our own marks. It had no case like this one, with such a species on this sort of substrate, so these values' errors may be larger. A transition metal's own line in a compound is less sure: r²SCAN missed 6 measured shifts of Ti, Cr, Fe and Co between gases by 0.45 eV on average, or 18% (HSE06 by 0.30 eV). The scale of Ru and Hf is set in a metallic crystal, and carries over to other materials less well. On such scales r²SCAN's binding energies of gases were off from measurements by -0.1 to +0.1 eV for Sn, -1.2 to -0.3 eV for Ti, -1.1 to -0.3 eV for Cr, +0.3 to +0.4 eV for Fe and +0.2 to +0.9 eV for Co (at most 0.3%), and no other element was tested. A distance between such a line and another element's has that error too, and shifts between like compounds should be surer. On the molecules by which we chose the PAW files, r²SCAN's shifts differed on average from those of all-electron PySCF, whose whole core relaxes, by 0.34 eV for Ru (5%; 3 molecules; 0.07 eV in the final-state part alone), 0.05 eV for C (1%; 10 molecules; 0.03 eV in the final-state part alone), 0.04 eV for Hf (2%; 3 molecules; 0.25 eV in the final-state part alone) and 0.03 eV for O (2%; 8 molecules; 0.05 eV in the final-state part alone). In tests on a few insulators and semiconductors, a line moved by 0.03 eV on average and 0.16 at most with the holes twice as far apart, at the same coverage (21 holes, in PBEsol); by 0.03 eV on average and 0.10 at most with a thicker slab (9 holes, in PBEsol); by 0.01 eV on average and 0.08 at most with a finer k-mesh (15 holes, in PBEsol); by 0.03 eV on average and 0.13 at most with a cutoff of 600 eV and exact projectors (9 holes, in r²SCAN). Between our thin slabs of one compound, the distance of the substrate's own lines from each other varies by up to about 0.4 eV (0.7 in SrTiO₃). No shift of a surface species from a free molecule was checked against measurements, and such a one also has the error of the face's vacuum level. The lines are for this coverage, and include the field of the species in the other cells. In three PBEsol tests outside metals, a quarter of the coverage moved a line by 0.14 to 0.37 eV, or 14 to 27% of the species' change to the vacuum level. A line also depends on its structure: bonds 0.02 Å shorter moved one molecule's Hf 4f by 0.22 eV.", "not_calculated": "The lines of 1 further sort of atom in or beside the species.", "substrate": {"about": "Its own lines are of a hole on one atom near the clean slab's middle, which is only 5 Å under its outermost atoms, moved by their initial-state shifts to the mean of that element's atoms there.", "binding_energy_eV": {"Hf 4f7/2": {"r²SCAN": 21.33, "HSE06": 21.31, "PBEsol": 20.97}, "O 1s": {"r²SCAN": 535.2, "HSE06": 535.2, "PBEsol": 535.35}}, "standard_deviation_of_those_atoms'_levels_in_r²SCAN_eV": {"Hf": 0.05, "O": 0.21}, "electronic_permittivity_in_the_slab's_middle_in_r²SCAN": 4.5, "change_of_the_vacuum_level_from_the_clean_face's_in_r²SCAN_eV": -0.37}, "lines": [{"line": "Ru 3d5/2", "atom": "Ru1", "which_is": "Ru in C5H5Ru, bonded to 5 C, and to 3 O and Hf of the surface", "atoms_like_it_with_itself": 1, "bond_lengths_ang": {"C": [2.13, 2.14, 2.14, 2.14, 2.15], "surface O": [2.1, 2.2, 2.24], "surface Hf": [2.83]}, "height_over_the_clean_face's_outermost_heavy_atom_ang": 0.2, "binding_energy_eV": {"r²SCAN": 285.94, "HSE06": 286.04, "PBEsol": 285.78}, "shifts": [{"from": "free RuCp2's Ru bonded to 10 C", "eV": {"r²SCAN": 0.18, "HSE06": 0.27, "PBEsol": 0.06}, "initial-state_part_in_r²SCAN_eV": 1.23, "final-state_part_in_r²SCAN_eV": -1.05}], "in_r²SCAN": {"bader_charge_without_and_with_the_hole_e": [0.74, 0.57], "species'_gain_of_bader_electrons_with_the_hole": 0.48, "correction_for_the_hole's_images_already_included_eV": 2.64}}, {"line": "C 1s", "atom": "C2", "which_is": "C in C5H5Ru, bonded to H, 2 C and Ru", "atoms_like_it_with_itself": 5, "bond_lengths_ang": {"H": [1.08], "C": [1.43, 1.44], "Ru": [2.14]}, "height_over_the_clean_face's_outermost_heavy_atom_ang": 2.1, "binding_energy_eV": {"r²SCAN": 290.0, "HSE06": 290.11, "PBEsol": 290.06}, "shifts": [{"from": "free RuCp2's C bonded to H, 2 C and Ru", "eV": {"r²SCAN": -0.08, "HSE06": -0.06, "PBEsol": -0.16}, "initial-state_part_in_r²SCAN_eV": 0.97, "final-state_part_in_r²SCAN_eV": -1.05}], "in_r²SCAN": {"bader_charge_without_and_with_the_hole_e": [-0.16, -1.21], "species'_gain_of_bader_electrons_with_the_hole": 0.3, "range_of_the_like_atoms'_initial-state_shifts_from_this_one_eV": [-0.15, 0.12], "correction_for_the_hole's_images_already_included_eV": 2.71}}, {"line": "Hf 4f7/2", "atom": "Hf3", "which_is": "surface Hf bonded to 6 O, and to Ru of the species", "atoms_like_it_with_itself": 1, "bond_lengths_ang": {"O": [2.0, 2.04, 2.09, 2.14, 2.2, 2.21], "species Ru": [2.83]}, "height_over_the_clean_face's_outermost_heavy_atom_ang": -1.9, "binding_energy_eV": {"r²SCAN": 21.0, "HSE06": 21.02, "PBEsol": 20.67}, "shifts": [{"from": "the substrate's own line", "eV": {"r²SCAN": -0.33, "HSE06": -0.29, "PBEsol": -0.3}, "initial-state_part_in_r²SCAN_eV": -0.23, "final-state_part_in_r²SCAN_eV": -0.1}], "in_r²SCAN": {"bader_charge_without_and_with_the_hole_e": [2.55, 2.63], "correction_for_the_hole's_images_already_included_eV": 2.37}}, {"line": "O 1s", "atom": "O4", "which_is": "surface O bonded to 3 Hf, and to Ru of the species", "atoms_like_it_with_itself": 2, "bond_lengths_ang": {"Hf": [2.18, 2.21, 2.27], "species Ru": [2.2]}, "height_over_the_clean_face's_outermost_heavy_atom_ang": -1.4, "binding_energy_eV": {"r²SCAN": 535.13, "HSE06": 535.14, "PBEsol": 535.32}, "shifts": [{"from": "the substrate's own line", "eV": {"r²SCAN": -0.08, "HSE06": -0.06, "PBEsol": -0.02}, "initial-state_part_in_r²SCAN_eV": 0.13, "final-state_part_in_r²SCAN_eV": -0.21}], "in_r²SCAN": {"bader_charge_without_and_with_the_hole_e": [-1.31, -0.82], "range_of_the_like_atoms'_initial-state_shifts_from_this_one_eV": [0.0, 0.2], "correction_for_the_hole's_images_already_included_eV": 2.41}}, {"line": "O 1s", "atom": "O5", "which_is": "surface O bonded to 2 Hf, and to Ru of the species", "atoms_like_it_with_itself": 1, "bond_lengths_ang": {"Hf": [2.04, 2.06], "species Ru": [2.1]}, "height_over_the_clean_face's_outermost_heavy_atom_ang": -0.7, "binding_energy_eV": {"r²SCAN": 534.82, "HSE06": 534.8, "PBEsol": 535.04}, "shifts": [{"from": "the substrate's own line", "eV": {"r²SCAN": -0.38, "HSE06": -0.39, "PBEsol": -0.31}, "initial-state_part_in_r²SCAN_eV": -0.24, "final-state_part_in_r²SCAN_eV": -0.14}], "in_r²SCAN": {"bader_charge_without_and_with_the_hole_e": [-1.2, -0.76], "correction_for_the_hole's_images_already_included_eV": 2.43}}, {"line": "O 1s", "atom": "O6", "which_is": "surface O bonded to H and 2 Hf", "atoms_like_it_with_itself": 1, "bond_lengths_ang": {"H": [0.96], "Hf": [2.17, 2.3]}, "height_over_the_clean_face's_outermost_heavy_atom_ang": -0.3, "binding_energy_eV": {"r²SCAN": 536.32, "HSE06": 536.32, "PBEsol": 536.35}, "shifts": [{"from": "the substrate's own line", "eV": {"r²SCAN": 1.11, "HSE06": 1.12, "PBEsol": 1.0}, "initial-state_part_in_r²SCAN_eV": 0.16, "final-state_part_in_r²SCAN_eV": 0.95}], "in_r²SCAN": {"bader_charge_without_and_with_the_hole_e": [-1.29, -0.85], "correction_for_the_hole's_images_already_included_eV": 2.43}}], "agreement_of_the_functionals": {"shifts_whose_sign_they_agree_on": 3, "shifts_whose_sign_they_disagree_on": 0, "other_shifts_within_0.1_eV_of_zero_in_one_or_more": 3, "their_mean_span": "0.10 eV, or 28% of the shifts' mean size"}, "clean_face's_top_atoms'_binding_energies_in_r²SCAN_eV": ["O bonded to H and Hf, 0.0 Å deep: 535.96", "Hf bonded to 7 O, 1.9 Å deep: 21.28", "Hf bonded to 7 O, 2.2 Å deep: 21.59", "O bonded to H and 2 Hf, 0.6 Å deep: 536.22", "O bonded to 3 Hf, 1.3 Å deep: 534.75", "O bonded to 3 Hf, 1.2 Å deep: 535.15", "Hf bonded to 6 O, 1.9 Å deep: 21.52", "O bonded to 4 Hf, 2.8 Å deep: 535.51", "O bonded to 3 Hf, 2.0 Å deep: 534.75", "O bonded to 3 Hf, 1.7 Å deep: 535.11", "O bonded to 3 Hf, 3.2 Å deep: 535.19"], "structure": {"about": "In Å, with z along the outward normal. The atoms with lines are numbered, and the rest of the species and the slab's nearest atoms follow.", "cell_ang": [[11.87, 0.0, 0.0], [-4.945, 11.033, 0.0], [0.0, 0.0, 24.0]], "atoms": ["Ru1 0.00 0.00 0.00", "C2 -0.86 0.41 1.91", "Hf3 -1.13 -1.52 -2.11", "O4 -1.41 0.61 -1.57", "O5 1.03 1.61 -0.88", "O6 -3.23 -5.31 -0.48", "C -0.09 -1.69 1.31", "C -1.26 -0.90 1.49", "C 0.56 0.40 2.01", "C 1.05 -0.88 1.64", "H -0.04 -2.72 0.98", "H -2.28 -1.26 1.34", "H -1.52 1.24 2.16", "H 1.18 1.26 2.24", "H 2.08 -1.20 1.62", "H -3.67 -4.55 -0.08", "O -1.03 -1.69 -4.10", "Hf -0.48 2.56 -1.87", "O -2.37 -2.95 -1.34", "H -2.91 0.35 0.25", "Hf 2.16 0.77 -2.39", "O -0.01 -3.29 -2.07", "O 0.89 -0.86 -1.87", "Hf -4.14 -6.31 -2.19", "O -3.13 -0.98 -2.86", "Hf -3.57 0.97 -2.15", "Hf -1.34 -4.90 -1.73", "O 1.83 -3.41 -0.19", "O -2.12 -6.90 -1.77", "O 0.47 1.75 -3.40", "O -2.35 2.55 -3.00", "O -2.97 -4.75 -3.10", "O -3.75 0.38 -0.22", "O -6.09 -6.85 -1.80", "H 2.69 -3.50 0.24", "O -5.34 -4.50 -2.11", "H 0.96 -4.94 -0.40", "H -4.63 -1.23 -0.45", "O 3.09 2.67 -2.82"]}, "run_times": ["the ground state of a slab in VASP, in PBEsol and then r²SCAN and then HSE06, with its answer to a field (136 atoms): 4,421 s on 16 vCPUs (AMD EPYC).", "a core hole of a slab in VASP, in PBEsol and then r²SCAN and then HSE06, 6 runs (136 atoms): 2,085 to 2,929 s each on 16 vCPUs (AMD EPYC, Intel Xeon)."]}